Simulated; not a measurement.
{"film": "amorphous In–Ga oxide (In:Ga = 1:5)", "defect": "an oxygen vacancy", "method": "Plane-wave PAW DFT in VASP 6.6.1, with the potentials In_d, Ga_d_GW, Zn, O and H, at 450 eV, in a periodic amorphous cell of about 72 metal atoms, made self-consistent at the one k-point (¼, ¼, ¼). Each run begins with a rough one in PBEsol, which in a charged cell gives a BRMIX warning, as it starts from neutral atoms. Every run is a single point at a structure that r²SCAN relaxed in our DFT code, in a cell that a learned potential had quenched. A defect's structure is a minimum from a search about one site. It needn't be the lowest there, nor its charge the stable one. The cell has one defect for about 100 O, and a uniform background cancels any charge. Its O are matched to the perfect film's by the least movement, which also names any vacant site, and a distance from the defect is from the nearest of that site and its H. The O K edge is the absorption of X-rays by one O's 1s electron, in the dipole approximation, as the mean of three polarisations. The cell is made self-consistent, without spin, with a whole 1s electron or half of one taken from that O and from the cell, in the meta-GGA r²SCAN or LAK. With that density held, the empty levels are found at four special k-points. A line's energy is its level, plus the cost in total energy of the whole hole in the same functional, plus one constant for each method, which puts crystalline ZnO's highest peak at 537.6 eV, the median of seven published spectra, which span 1.1 eV. Lines are Gaussians, 1 eV wide at half height, and there are no vibrations or excitations of a second electron. Everything is for 528 to 548 eV. The edge is where the cross-section first reaches 0.25 Mb, the mean energy is weighted by it, and a peak is a maximum that stands out by 3% of the highest. An initial-state shift is the depth of r²SCAN's 1s level with no hole, less the mean in the perfect cell. For that, the levels of the half of the atoms that lie furthest from the defect are aligned with the perfect cell's. The O is the hydroxyl's, or at a vacancy the one within 4 Å whose level the vacancy changes most, up or down. It's compared with the O at the same site of the perfect film. A film's spectrum would be the mean over all its O. In, Ga and Zn count as bonded to O within 2.65, 2.35 and 2.5 Å, and to H within 2.45, 2.2 and 2.25, and H to O within 1.3.", "film's_making": "The film is modelled by 8 cubic, periodic and stoichiometric cells of 180 atoms, with no surface and no hydrogen of their own. A learned potential cooled each from a melt, at 10 K/ps from 1,900 to 700 K, at no pressure. r²SCAN relaxed the cells to zero pressure, though a cube keeps a shear stress of about 1 GPa, and aged them: it put a vacancy (neutral, and +2) or a proton at each O, or a hydride beside each metal atom, relaxed, undid that and relaxed again, and kept any form that was over 0.04 eV lower with no O–O or metal–metal bond. A wider search can still find lower ones. A sputtered or ALD film isn't made so, and its structure may differ.", "known_errors": "At three sites in r²SCAN with a whole hole, a 3×3×3 mesh in place of the four k-points changed the cross-section by 1% on average, and moved the edge and peaks by at most 0.1 eV, though a faint peak can come or go. No larger cell was tried, and no second code has repeated a spectrum.", "lab_check": "Six measured peaks of crystalline β-Ga₂O₃, In₂O₃ and Mg(OH)₂ were compared with our nearest ones. On the scale that we had fixed beforehand, from the highest peaks of ZnO and MgO, r²SCAN's with a whole hole were 1.0 eV off on average, or 30% of the peaks' spacing, which misses our bar of 15%. That matched different peaks of MgO, so after seeing the spectra we set the scale here on ZnO alone. On it the miss is 0.5 eV (15%) with a whole hole in either functional, which is no fresh test. Half a hole does as well on the oxides, but gives no separate first peak in the hydroxide. The heights weren't checked, and we found no measured spectrum of a film like these or of a defect.", "series": "O K edges: oxygen vacancies in amorphous In–Ga oxide (In:Ga = 1:5)", "cell": {"name": "cell 4, site 106", "atoms_with_no_defect": "In12 Ga60 O108", "side_Å": 13.06, "film's_density_g/cm³": 5.5}, "charge": "0", "metals_about_the_vacant_site_in_the_perfect_film": "Ga4", "atoms_within_4_Å_of_the_defect_or_described_below,_by_their_numbers_in_this_cell,_xyz_in_Å": "the vacant site: 0.00 0.00 0.00; Ga 34: -0.37 0.95 1.12; Ga 62: -0.41 -1.91 -0.02; Ga 22: -0.18 0.42 -2.28; O 77: -0.39 -1.45 -1.83; Ga 46: 2.30 0.73 0.10; O 96: 1.54 1.06 -1.64; O 157: 1.00 2.21 0.82; O 132: 2.50 -1.14 -0.29; O 86: -2.12 -1.70 0.87; O 172: 0.83 -2.40 1.41; O 82: -0.38 -0.01 2.92; O 159: 2.36 0.14 1.92; Ga 19: -1.85 -0.99 2.54; O 115: -2.01 0.70 -2.56; O 122: -1.75 2.06 2.04; Ga 59: 2.57 -1.70 1.67; O 120: -1.89 3.05 -0.61; O 99: -0.43 -3.75 -0.42; O 152: -0.37 2.57 -2.77", "O": "atom 82", "is": "the most changed O within 4 Å", "neighbours_(and_how_many_O_each_metal_has)": "Ga at 1.81 Å (4 O), Ga at 1.84 Å (4 O), Ga at 2.04 Å (3 O)", "from_the_defect_Å": 2.94, "in_the_perfect_film": "Ga at 1.83 Å (4 O), Ga at 1.87 Å (4 O), Ga at 1.89 Å (4 O)", "moved_from_there_Å": 0.07, "initial-state_shift_in_r²SCAN_eV": 0.22, "of_which_the_change_from_the_perfect_film_eV": -0.56, "absorption_in_the_perfect_film": {"cross-section_in_Mb_at_every_0.5_eV_from_528_eV": {"r²SCAN, whole hole": "0.00 0.00 0.00 0.00 0.00 0.00 0.00 0.00 0.02 0.08 0.20 0.41 0.68 1.03 1.50 1.48 1.11 0.96 0.82 0.68 0.67 0.73 0.71 0.69 0.70 0.61 0.46 0.37 0.35 0.37 0.40 0.42 0.41 0.37 0.37 0.42 0.44 0.42 0.41 0.39 0.35", "r²SCAN, half a hole": "0.00 0.00 0.00 0.00 0.00 0.00 0.00 0.01 0.03 0.09 0.17 0.26 0.40 0.68 1.10 1.32 1.35 1.30 1.12 0.93 0.89 0.89 0.85 0.90 0.94 0.82 0.62 0.50 0.48 0.48 0.50 0.49 0.46 0.44 0.49 0.53 0.53 0.51 0.48 0.41 0.38", "LAK, whole hole": "0.00 0.00 0.00 0.00 0.00 0.00 0.00 0.00 0.03 0.09 0.21 0.43 0.69 1.03 1.47 1.43 1.13 0.96 0.78 0.64 0.63 0.68 0.65 0.63 0.66 0.60 0.45 0.35 0.34 0.37 0.39 0.42 0.41 0.37 0.37 0.41 0.42 0.40 0.40 0.38 0.33"}, "peaks_in_eV_(and_Mb)": {"r²SCAN, whole hole": "535.2 (1.58), 538.6 (0.73), 543.6 (0.42), 545.9 (0.44)", "r²SCAN, half a hole": "535.9 (1.35), 539.9 (0.94), 545.7 (0.53)", "LAK, whole hole": "535.2 (1.53), 538.6 (0.68), 543.6 (0.42), 545.8 (0.42)"}, "edge_eV": {"r²SCAN, whole hole": 533.15, "r²SCAN, half a hole": 533.43, "LAK, whole hole": 533.11}, "mean_energy_eV": {"r²SCAN, whole hole": 539.03, "r²SCAN, half a hole": 539.5, "LAK, whole hole": 538.99}}, "absorption_with_the_defect": {"cross-section_in_Mb_at_every_0.5_eV_from_528_eV": {"r²SCAN, whole hole": "0.00 0.00 0.00 0.00 0.00 0.00 0.01 0.05 0.18 0.34 0.51 0.65 0.85 1.05 1.07 1.08 1.02 0.92 0.89 0.82 0.69 0.69 0.71 0.61 0.48 0.36 0.31 0.33 0.36 0.35 0.36 0.38 0.36 0.36 0.41 0.42 0.42 0.43 0.40 0.37 0.37", "r²SCAN, half a hole": "0.00 0.00 0.00 0.00 0.00 0.01 0.04 0.10 0.18 0.28 0.39 0.52 0.71 0.85 1.00 1.21 1.23 1.13 1.13 1.03 0.91 0.94 0.91 0.80 0.64 0.49 0.44 0.45 0.45 0.44 0.44 0.41 0.42 0.46 0.48 0.48 0.49 0.47 0.42 0.41 0.43", "LAK, whole hole": "0.00 0.00 0.00 0.00 0.00 0.00 0.01 0.07 0.21 0.35 0.51 0.64 0.83 1.02 1.10 1.12 1.00 0.89 0.85 0.76 0.65 0.65 0.65 0.56 0.45 0.34 0.30 0.33 0.35 0.35 0.36 0.38 0.36 0.36 0.40 0.40 0.41 0.41 0.38 0.35 0.36"}, "peaks_in_eV_(and_Mb)": {"r²SCAN, whole hole": "535.4 (1.08), 538.8 (0.72), 546.4 (0.43)", "r²SCAN, half a hole": "535.8 (1.25), 538.6 (0.95), 546.0 (0.49)", "LAK, whole hole": "535.3 (1.12), 546.4 (0.42)"}, "edge_eV": {"r²SCAN, whole hole": 532.21, "r²SCAN, half a hole": 532.38, "LAK, whole hole": 532.14}, "mean_energy_eV": {"r²SCAN, whole hole": 538.7, "r²SCAN, half a hole": 539.01, "LAK, whole hole": 538.64}}, "change_from_the_perfect_film_eV": {"edge": {"r²SCAN, whole hole": -0.95, "r²SCAN, half a hole": -1.06, "LAK, whole hole": -0.97}, "mean energy": {"r²SCAN, whole hole": -0.33, "r²SCAN, half a hole": -0.49, "LAK, whole hole": -0.34}}, "run_times": ["r²SCAN ground state, with core levels and field gradients, in VASP, 2 runs (179 to 180 atoms): 647 to 686 s each on 16 vCPUs (Intel Xeon).", "r²SCAN single point with a core hole, and its absorption at that density, in VASP, 2 runs (179 to 180 atoms): 1,546 to 2,665 s each on 16 vCPUs (AMD EPYC, Intel Xeon).", "r²SCAN single point with half a core hole, and its absorption at that density, in VASP, 2 runs (179 to 180 atoms): 1,929 to 2,609 s each on 16 vCPUs (AMD EPYC, Intel Xeon).", "LAK single point with a core hole, and its absorption at that density, in VASP, 2 runs (179 to 180 atoms): 3,321 to 3,727 s each on 16 vCPUs (AMD EPYC).", "LAK ground state, with core levels and field gradients, in VASP, 2 runs (179 to 180 atoms): 755 to 767 s each on 16 vCPUs (AMD EPYC, Intel Xeon)."]}